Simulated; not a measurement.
{"formula": "La7Ru2Sn2", "space_group": "Imm2", "property": "orbital make-up of the electronic states", "method": {"name": "r²SCAN, with Löwdin's projections of the states", "program": "our DFT code", "known_error": "In our tests on 61 crystals, our DFT code and VASP agreed within 0.05 eV on a centre and 1 point on a share nine times in ten, but another choice of orbitals often changes a share by 10 to 60% of itself, and typically moves a centre by 0.1 eV, or by 0.3 for an early metal's d and 0.7 for a metal's p."}, "notes": ["Our DFT code projects the states on free atoms' orbitals, made orthogonal by Löwdin's method, and our own script averages over energy, so counts and shares are approximate.", "A shell's centre is the mean energy of the middle 80% of its filled states, over all its element's atoms, and its marks are the means around their 10% and 90% points. Its count includes its share of the bonds, so a formally empty shell has one too.", "Energies are from the Fermi level, and states are counted down to −12 eV, or −17 for La 5d, Sn 5s and Sn 5p. A shell may have gaps between its marks, so its centre is a mean and needn't be a level. Weight in a distant band can pull a mark far out, and the centre too.", "Densities of states are of both spins, and are converged to about 5%, except beside narrow peaks and in dips. Those at the Fermi level are averaged over about 0.1 eV, so beside a steep edge they take in its tail.", "The rest of the states lies in shells that aren't named, such as most elements' outer s, or in no orbital, as between the atoms. Most metals' empty p shells aren't projected on, so their neighbours' counts and shares take in part of that weight.", "The d shell of La is wide enough to take in part of the neighbours' states, so its weight in the filled states and at the Fermi level can be too high.", "The f shell of La is empty in the free atom, so its count is mixed in from other states, and its weight in the filled states and at the Fermi level depends much on the projection.", "These states are calculated without spin–orbit coupling, which would split Sn 5p."], "caution": "The crystal's structure or ground state is in some doubt; see the notes after the results.", "values": {"filled_shells": {"La 5d": {"electrons_per_atom": 2.1, "centre_eV": -1.71, "lower_mark_eV": -3.6, "upper_mark_eV": -0.3}, "La 4f": {"electrons_per_atom": 0.2, "centre_eV": -1.48, "lower_mark_eV": -2.6, "upper_mark_eV": -0.3}, "Ru 4d": {"electrons_per_atom": 7.4, "centre_eV": -1.97, "lower_mark_eV": -2.6, "upper_mark_eV": -1.2}, "Sn 5s": {"electrons_per_atom": 1.3, "centre_eV": -7.06, "lower_mark_eV": -7.3, "upper_mark_eV": -6.4}, "Sn 5p": {"electrons_per_atom": 2.9, "centre_eV": -1.69, "lower_mark_eV": -2.7, "upper_mark_eV": -0.8}}, "states_at_the_fermi_level_per_eV_per_atom": 0.91, "mean_states_per_eV_per_atom_in_ranges_from_the_fermi_level": {"−1.5 to 0 eV": 0.83, "−0.3 to 0 eV": 0.72, "0 to 0.3 eV": 1.01, "0 to 1.5 eV": 1.18}, "shares_at_the_fermi_level_percent": {"La 5d": 68, "La 4f": 7, "Ru 4d": 6, "Sn 5p": 6, "the rest": 13}, "states_at_the_fermi_level_per_eV_per_atom_of_its_element": {"La 5d": 0.97, "La 4f": 0.093, "Ru 4d": 0.31, "Sn 5s": 0.016, "Sn 5p": 0.3}}, "structure": {"cell": {"a": 4.507, "b": 14.951, "c": 10.074}, "sites": [["La", "2a", 0, 0, 0], ["La", "4d", 0, 0.1012, 0.4045], ["La", "4d", 0, 0.3292, 0.6495], ["La", "4d", 0, 0.3796, 0.2144], ["Ru", "2a", 0, 0, 0.6634], ["Ru", "2b", 0, 0.5, 0.6986], ["Sn", "4d", 0, 0.2287, 0.937]], "relaxed_in": "r²SCAN", "starting_structure": "a calculated one from the Alexandria database"}, "ground_state": {"method": "r²SCAN", "program": "our DFT code", "energy_above_hull_meV_per_atom": 105, "magnetic_order": "ferromagnetic", "kind_of_order_is_decided_in_this_method": false}, "notes_on_the_results": {"notes": ["Within 1.5 eV of the Fermi level the density of states, per eV and atom and averaged over about 0.1 eV, is highest (1.95) at the upper end of that range. Within 1.5 eV of the Fermi level it is lowest (0.38) at −0.80 eV.", "The remaining notes are on the crystal's structure and ground state.", "The magnetic order is undecided, since the lowest states are too close to rank with confidence. DFT often gives a metal weak moments that the real one lacks, so this one's may not be real."]}, "run_times": {"this_property": ["Our DFT code, r²SCAN single point with density of states (11 atoms, 9×9×9 k-mesh, 16×16×16 k-mesh for the density of states, spin-polarised): 14 min on 16 vCPUs (Intel Xeon)."]}}